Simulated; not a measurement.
{"formula": "CoBr2", "space_group": "P-3m1", "property": "the gap and the moments in a hybrid functional", "method": {"name": "a hybrid functional, starting from the crystal as relaxed in r²SCAN+U+rVV10 (U = 2.3 eV on Co)", "program": "dft", "settings": {"hybrid": "r2SCANh"}, "run_in": "r²SCANh", "as_run": ["The DFT code calculated the crystal as relaxed in r²SCAN+U+rVV10, with no atom moved and in its magnetic order, in r²SCANh, which has 10% exact exchange at every range, with the rest of exchange and correlation from r²SCAN."], "in_general": "Bands and any moments are made self-consistent in the hybrid from the ground state's magnetic order, with atoms held and without spin–orbit coupling. The less a crystal screens, the more exact exchange it needs. In our tests against 125 nonmagnetic solids' measured gaps, HSE06 was mostly nearer where PBE0 gave under 5 eV, which averaged 0.5 too wide. PBE0 was nearer above. Beyond 6.5 eV both fell short. The DFT code gives the levels and the moments, and our own scripts find the band edges among them."}, "values": {"band_gap_by_r²SCANh_in_eV": 3.0}, "structure": {"cell": {"a": 3.745, "c": 6.101}, "sites": [["Co", "1a", 0, 0, 0], ["Br", "2d", "1/3", "2/3", 0.2356]], "relaxed_in": "r²SCAN+U+rVV10 (U = 2.3 eV on Co)", "starting_structure": "a calculated one from the Materials Project"}, "notes_on_the_results": {"notes": ["The DFT code calculated the crystal as relaxed in r²SCAN+U+rVV10, with no atom moved and in its magnetic order, in r²SCANh, which has 10% exact exchange at every range, with the rest of exchange and correlation from r²SCAN.", "Band gap (r²SCANh): 3.00 eV, direct. That is in the zone of the magnetic cell, which is twice as large as the crystal's primitive cell and folds its bands. r²SCAN+U+rVV10's own gap is 2.66 eV, and direct.", "Moments in r²SCANh: Co 2.65 (2.66 before) μB, with a net moment of 0.00 μB per formula unit."]}, "run_times": {"this_calculation": ["r²SCANh single point with band energies, 2 runs (6 atoms, 72 k-points, bands at 1 k-point, spin-polarised): 27 s to 1.7 min each on 16 vCPUs (Intel Xeon).", "PBEsol+U single point, 2 runs (6 atoms, 36 k-points, spin-polarised): 3 s each on 4 vCPUs (Intel Xeon).", "PBEsol+U search for the lowest filling of the orbitals (6 atoms, 36 k-points, spin-polarised, light settings): 9 s on 4 vCPUs (Intel Xeon).", "Together these used 35 vCPU-minutes."]}}